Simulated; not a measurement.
{"formula": "InBO3", "space_group": "R-3c", "property": "point defect", "of": {"defect": "interstitial In"}, "method": {"name": "r²SCAN supercell at one k-point, searched from several starting structures in PBEsol, relaxed in VASP, given its energies by single points in our DFT code, corrected for its size, and set against HSE06's band edges", "program": "VASP 6.6.1 for the supercells' structures, with our DFT code for their energies, our DFT code for the band edges and the permittivity, and pydefect 0.10.1 for the correction", "known_error": "This sort of defect wasn't checked systematically, but donors' levels deeper than 0.1 eV were 0.4 eV from measured ones on average, and anion vacancies' 0.6 eV; formation energies were 0.5 eV off for Schottky and Frenkel pairs, nearly all in halides, and a like calculation of neutral oxygen vacancies was 0.8 eV off. All those tests but the oxygen vacancies' had VASP's energies for the supercells, and not our DFT code's. The cells weren't relaxed again in our DFT code, which would usually change the energies only slightly. A capture's relaxation and emission peak are more sensitive to that."}, "notes": ["Charges from +3 to +1 were calculated, in a supercell of 80 atoms whose images lie 9.7 Å apart. There, at one mean-value k-point, away from Γ, VASP relaxed ten defect structures with PBEsol, and then, with r²SCAN, the best at each charge that the defect held. A relaxation stops, often at its first step in the second functional, once it is predicted to gain under 4 meV more in the first or 8 meV in the second, and that gain is counted. One that runs out of steps may have up to 50 meV left. The size correction (after Kumagai and Oba) uses a static permittivity of 9.3 to 9.5 by axis.", "The remaining notes are on the crystal's structure and ground state.", "The gap in r²SCAN is typically 20 to 30% too narrow, by our tests."], "caution": "Some of these results are doubtful; see the notes after them.", "values": {"host_band_gap_eV": 4.7, "stable_charges": [3, 2, 1, 0], "further_charges_may_be_stable": true, "transition_levels": [{"charges": "+3/+2", "above_valence_band_eV": 3.1, "below_conduction_band_eV": 1.6}, {"charges": "+2/+1", "above_valence_band_eV": 3.2, "below_conduction_band_eV": 1.5}, {"charges": "+1/0", "above_valence_band_eV": null, "below_conduction_band_eV": null}], "formation_energy_with_fermi_level_at_valence_band_top_eV": {"+3": -3.92, "+2": -0.82, "+1": 2.38, "0": null}, "formation_energy_with_fermi_level_in_mid_gap_eV": 3.13, "growth_for_these_energies": {"favours_the_defect": "most", "chemical_potentials_from_elements_at_0_K_eV": {"In": 0.0}, "in_equilibrium_with": ["elemental In"]}, "opposite_growth": {"chemical_potentials_from_elements_at_0_K_eV": {"In": -3.43}, "in_equilibrium_with": ["O₂ gas at 1000 K and 1 bar", "solid B₂O₃ from the Materials Project"], "adds_to_formation_energy_eV": 3.43}, "unpaired_electrons": {"+3": 0, "+2": 1, "+1": 0}, "capture_of_a_carrier": {"charge_before": 2, "captures": "hole", "zero_phonon_line_eV": 3.1, "relaxation_energy_eV": 1.29, "mean_phonon_energy_meV": 59, "huang_rhys_factor": 21.8, "classical_barrier_to_nonradiative_capture_eV": 0.64, "emission_peak_if_radiative_eV": 1.82, "emission_width_at_300_K_eV": 0.72}}, "structure": {"cell": {"a": 4.841, "c": 15.511}, "sites": [["In", "6b", 0, 0, 0], ["B", "6a", 0, 0, 0.25], ["O", "18e", 0.2844, 0, 0.25]], "relaxed_in": "r²SCAN", "starting_structure": "a measured one from the Crystallography Open Database"}, "ground_state": {"method": "r²SCAN", "program": "our DFT code", "energy_above_hull_meV_per_atom": 0, "magnetic_order": "none"}, "notes_on_the_results": {"notes": ["Aligned by the mean electrostatic potential, HSE06's valence-band top lies 0.83 eV below r²SCAN's, and its conduction-band bottom 0.26 eV above r²SCAN's, whose gap is 3.61 eV with the supercell's settings. Unless it is said below, a deep level stays put while those edges move, so its depth changes by that edge's shift.", "The formation energies and levels are from single points in our DFT code with r²SCAN, at the same k-point, on the structures that VASP relaxed: the perfect cell's and the defect's at charges of +3, +2 and +1. The elements' energies are our DFT code's too, as the chemical potentials are. The structures, the spins, the orbitals that decide which states count, the band masses and the relaxation that follows a capture are VASP's. So are r²SCAN's own gap and band edges above, and the energy by which the perfect crystal traps a carrier, which therefore compares only roughly with the energies here.", "The level (+1/0) isn't settled: at a charge of 0, its electron might trap itself in so polar a crystal, and no distortion that would trap it was calculated. It isn't known whether the defect can turn negative.", "At a charge of +3, it has 6 O at 1.99 to 2.20 Å, and one B atom has moved 1.5 Å away from it. At a charge of +2, with one unpaired electron and 48% of the atoms' spin on two In, it has 6 O at 2.00 to 2.31 Å, and one B atom has moved 1.6 Å away from it. At a charge of +1, it has 6 O at 2.02 to 2.43 Å, and one B atom has moved 1.6 Å away from it.", "At a charge of +2 the defect can capture a hole from the valence-band top, which frees 3.10 eV. The atoms then move, by 3.9 amu^½ Å in mass-weighted distance, and give 1.29 eV to phonons, so the emission peaks at 1.82 eV. Of that relaxation, 0.29 eV is the correction for the cell's size, mostly for the ions' polarisation beyond it. The motion and its forces are only those within the cell. By the forces that set off that motion, the phonons' mean energy is 59 meV, and so the Huang–Rhys factor is 22. That makes the band 0.65 eV wide at half its height in the cold, and 0.72 eV at 300 K. The two states' parabolas cross 0.64 eV up, which is the classical barrier to capture without light. Any error in HSE06's gap passes into these energies. Stiff modes rule the phonons' mean energy, so the Huang–Rhys factor is a lower bound. The hole is taken from its band's edge, though by this method it first traps itself in this crystal, by 0.49 eV, which would lower the zero-phonon line by as much. In our tests in GaN, this method's emission peaks were 0.15 to 0.9 eV too low.", "These further numbers aren't settled. With a calculated band mass of 0.45 free-electron masses, a hydrogen-like model would bind the electron at a charge of 0 by roughly 0.069 eV.", "These numbers aren't settled, and are only for information. With the Fermi level at the valence-band top, the formation energy came out at 7.02 eV or less at a charge of 0. A bound isn't a run's energy, but that of the next charge with a weakly bound carrier added.", "O₂ is taken as no richer than at 1000 K and 1 bar, and all else is at 0 K. With the Fermi level less than 1.31 eV above the valence-band top its energy is below zero, so it would form until it had pushed the Fermi level back.", "The size correction reaches 2.6 eV, so the energy at a charge of +3 is less sure. The charge +2 is stable by only 0.05 eV, which is within this method's error, so it may not be stable at all. Each charge's spin was chosen in PBEsol, at a k-point that splits degenerate levels, so a higher one may be the true one. Only its likeliest places were calculated, so a lower one may have been missed. Only the nearest neighbours are listed, so longer bonds may be left out. HSE06 often makes so wide a gap too narrow, by a few tenths of an eV or, in the widest, by over 2 eV, so levels may lie further from one edge or both than is given, and one just inside the true gap may be missed. The edges' error also passes into the formation energies of charged states, and of those with a shallow or localised carrier."]}, "run_times": {"this_property": ["Our DFT code, r²SCAN single point, 5 runs: from 4 s (10 atoms, 108 k-points) to 69 s (81 atoms, 1 k-point, spin-polarised, charged cell) on 4 vCPUs, summing to 3.2 min.", "Our DFT code, HSE06 single point (10 atoms, 4×4×4 k-mesh): 5 s on 16 vCPUs (AMD EPYC).", "Our DFT code, r²SCAN single point with band energies (10 atoms, 196 k-points, bands at 4 k-points): 6 s on 4 vCPUs (Intel Xeon 6975P-C).", "Our DFT code, r²SCAN DFPT Γ-point phonons, permittivity and Born charges with their ground state (10 atoms, 108 k-points, further k-points of its own for the field's response): 21 s on 4 vCPUs (Intel Xeon 6975P-C).", "pydefect, finite-size charge corrections, 15 runs: 1 to 2 s each on 4 vCPUs, summing to 29 s.", "Its runs, timed or not, include those on the perfect crystal, and any on an element, but not those behind its hull of competing phases."]}}